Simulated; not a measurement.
{"material": "amorphous Ge₃₄Se₄₆Te₂₀", "nominal_atomic_percent": {"Ge": 34.0, "Se": 46.0, "Te": 20.0}, "how_its_cells_were_made": "A learned potential (a NEP) cooled 6 melts of about 100 atoms (starting temperature 1200 K) at 0.7 K/ps, under 0.3 GPa, and another, PET-MAD, annealed them. VASP, in r²SCAN+rVV10 without spin, then relaxed each glass's atoms and volume at 0 K. The melts were cooled under a load, which was chosen to bring six trial glasses near their measured densities. So fast a quench leaves more disorder than a real glass has, and the composition may really crystallise or unmix.", "cell": "Number 3 of 6. One cell's values scatter about the glass's.", "atoms_in_the_cell": {"Ge": 34, "Se": 46, "Te": 20}, "structure": {"method": "A learned potential's quench, last relaxed in r²SCAN+rVV10 by our DFT code.", "cubic_cell_side_angstrom": 14.65, "positions_angstrom": {"Ge": [[7.62, 13.84, 10.58], [8.04, 1.13, 12.07], [10.51, 3.89, 8.37], [1.46, 10.4, 14.64], [6.2, 4.98, 3.21], [0.78, 7.24, 2.18], [11.49, 12.07, 6.17], [11.15, 8.12, 1.69], [2.77, 3.25, 9.44], [3.39, 9.87, 7.34], [6.3, 8.03, 12.64], [4.31, 12.49, 0.32], [14.63, 2.54, 7.43], [8.35, 13.97, 4.91], [1.47, 14.6, 9.82], [10.64, 1.1, 14.23], [13.89, 4.78, 6.7], [13.61, 2.38, 3.97], [5.94, 10.52, 10.07], [9.42, 10.13, 11.04], [1.57, 13.89, 13.37], [0.53, 12.02, 7.38], [12.65, 9.1, 13.17], [14.52, 7.18, 7.14], [4.35, 5.73, 0.27], [8.66, 10.32, 4.4], [9.29, 6.71, 3.78], [11.48, 4.38, 1.34], [14.04, 1.66, 0.63], [5.59, 4.4, 11.59], [8.28, 1.65, 7.66], [10.2, 2.12, 11.18], [5.67, 12.33, 3.11], [4.05, 6.54, 5.19]], "Se": [[2.05, 13.82, 7.65], [11.46, 4.58, 6.37], [3.24, 1.26, 10.68], [11.42, 2.68, 3.19], [0.67, 1.41, 13.31], [1.96, 9.43, 2.07], [0.02, 4.43, 4.46], [5.65, 7.27, 3.49], [6.04, 2.28, 12.62], [3.84, 14.49, 13.84], [1.35, 10.05, 8.57], [1.21, 12.76, 11.28], [11.83, 13.55, 4.3], [2.37, 5.46, 1.5], [0.39, 9.06, 12.97], [6.1, 14.31, 4.34], [0.54, 1.17, 2.63], [13.66, 3.92, 0.3], [0.53, 12.57, 0.42], [7.95, 9.47, 9.29], [6.2, 10.44, 4.39], [3.41, 12.66, 2.51], [6.6, 12.14, 0.93], [2.38, 2.68, 7.17], [8.51, 4.5, 3.69], [3.63, 5.04, 12.74], [5.99, 4.16, 1.01], [11.87, 7.11, 14.32], [5.26, 7.93, 0.13], [3.16, 11.03, 5.24], [4.64, 8.8, 11.03], [11.67, 6.79, 3.61], [4.95, 11.48, 8.16], [9.0, 1.52, 5.41], [11.67, 11.06, 14.09], [4.87, 4.35, 9.31], [11.86, 0.85, 12.22], [3.52, 10.8, 13.52], [6.01, 12.4, 11.56], [9.86, 3.29, 14.39], [0.87, 4.51, 10.24], [13.55, 1.04, 5.95], [8.75, 8.05, 1.88], [12.25, 0.06, 0.93], [8.12, 3.98, 8.12], [8.59, 14.53, 14.03]], "Te": [[6.44, 0.01, 8.37], [8.9, 12.07, 6.74], [11.08, 4.55, 10.81], [9.97, 12.65, 10.64], [12.84, 12.62, 8.33], [1.66, 7.51, 4.95], [8.26, 9.63, 13.32], [12.25, 10.48, 1.86], [1.2, 6.91, 9.41], [9.73, 13.07, 2.9], [11.79, 9.04, 10.69], [10.71, 8.39, 7.24], [8.28, 7.89, 5.93], [14.05, 1.55, 9.75], [0.68, 11.44, 4.86], [12.34, 9.69, 5.48], [4.63, 3.99, 5.03], [4.62, 7.57, 7.51], [10.65, 1.18, 8.7], [7.62, 5.97, 11.81]]}}, "density": {"method": "The volume that VASP's r²SCAN+rVV10 gave after the learned potential's quench.", "known_error": "It was about 4% under the measured density in 32 chalcogenide glasses and films.", "g_per_cm3": 4.57}, "thermal_conductivity": {"method": "Calculated by the harmonic theory of Allen and Feldman, in r²SCAN+rVV10 without spin, by our plane-wave PAW DFT code. That relaxed the cell's atoms again at its volume, to 0.003 eV/Å, and found its force constants by perturbation theory, at 300 eV and Γ. They were interpolated to 4×4×4 wavevectors, with the long-ranged forces of the Born charges. A mode's diffusivity sums its couplings to the others by the heat flux, and we gave that sum's delta function a Gaussian's standard deviation of 0.37 meV, which is four spacings of the lower half of the modes. The modes have Bose–Einstein statistics, and the structure is frozen at every temperature. Anharmonicity, the long free paths of sound waves, any electrons' heat and a film's interfaces are left out.", "known_error": "It usually reads low, and it failed its check on changes. For about 35 chalcogenide glasses and films at room temperature, it gave a median of about 0.75 of the measured value, and 0.6 to 1.15 for eight in ten. Most bulk selenides read about 0.7, as did Ge₂Sb₂Te₅, the best-measured film, while one laboratory's films and two Te-rich glasses mostly read high. It followed the changes among bulk Ge–Ga–Se glasses, but among like tellurides it did worse than assuming none. Other temperatures are unchecked, and many such glasses soften or crystallise below 600 K.", "at_300_k_w_per_m_k": 0.134, "along_x_y_and_z_at_300_k_w_per_m_k": [0.132, 0.12, 0.149], "by_temperature_w_per_m_k": {"100 K": 0.12, "150 K": 0.127, "200 K": 0.131, "250 K": 0.133, "300 K": 0.134, "400 K": 0.135, "500 K": 0.135, "600 K": 0.136}}, "dielectric_response": {"method": "Perturbation theory in r²SCAN+rVV10 by our DFT code, on one shifted k-point, with the ions' part from the harmonic modes at Γ. One soft mode can dominate that part in a cell.", "known_error": "These weren't checked against measurements, and defect levels in a quenched cell's gap can inflate them. In 99 chalcogenide cells the electronic constant was a median 6% above that of a method in VASP, and the static one 9%. In this cell, the program warned that the k-points may be too few for this response.", "electronic_dielectric_constant": 8.34, "static_dielectric_constant": 11.5, "mean_born_charges_e": {"Ge": 2.25, "Se": -1.4, "Te": -0.62}}, "run_times": ["r²SCAN+rVV10 relaxation, perturbation theory with a field and Allen–Feldman sums in our DFT code (100 atoms): 1,079 s on 16 vCPUs (AMD EPYC)."]}